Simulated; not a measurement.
{"formula": "La5NiFe4O15", "space_group": "C2/m", "property": "orbital make-up of the electronic states", "method": {"name": "r²SCAN+U (U = 2.4 eV on Ni and 2.5 eV on Fe), with Löwdin's projections of the states", "program": "our DFT code", "known_error": "In our tests on eleven compounds of Cr to Ni, VASP's U, which acts on other orbitals than our DFT code's, gave the d states 1 to 9 points more of the valence edge, in one made the lowest empty state another band's, and moved the d states' centre up by up to 0.4 eV and the anion's p down by up to 0.6 in the five where those were compared, while another choice of orbitals often changes a share by 10 to 60% of itself."}, "notes": ["Our DFT code projects the states on free atoms' orbitals, made orthogonal by Löwdin's method, and our own script averages over energy, so counts and shares are approximate.", "A shell's centre is the mean energy of the middle 80% of its filled states, over all its element's atoms, and its marks are the means around their 10% and 90% points. Its count includes its share of the bonds, so a formally empty shell has one too.", "What a shell has below the lowest energy that is counted, as in the 2s bands of N, O and F, is left out, so its count can be short.", "Energies are from the Fermi level, and states are counted down to −12 eV. A shell may have gaps between its marks, so its centre is a mean and needn't be a level. Weight in a distant band can pull a mark far out, and the centre too.", "The U lowers the filled states of the shell that it acts on and raises the empty ones, so these figures depend on its size.", "Densities of states are of both spins, and are converged to about 5%, except beside narrow peaks and in dips. Those at the Fermi level are averaged over about 0.1 eV, so beside a steep edge they take in its tail.", "The rest of the states lies in shells that aren't named, such as most elements' outer s, or in no orbital, as between the atoms. Most metals' empty p shells aren't projected on, so their neighbours' counts and shares take in part of that weight.", "The d shell of La is wide enough to take in part of the neighbours' states, so its weight in the filled states and at the Fermi level can be too high.", "The f shell of La is empty in the free atom, so its count is mixed in from other states, and its weight in the filled states and at the Fermi level depends much on the projection.", "The remaining notes are on the crystal's structure and ground state.", "r²SCAN+U can choose the wrong magnetic order, or give one to a crystal that really has none."], "caution": "The crystal's structure or ground state is in some doubt; see the notes after the results.", "structure": {"cell": {"a": 9.605, "b": 5.512, "c": 22.9, "beta": 97.54}, "sites": [["La", "4i", 0.0459, 0, 0.1473], ["La", "4i", 0.153, 0, 0.4517], ["La", "4i", 0.2485, 0, 0.7517], ["La", "4i", 0.3527, 0, 0.0522], ["La", "4i", 0.4471, 0, 0.3473], ["Ni", "4i", 0.2982, 0, 0.9012], ["Fe", "2a", 0, 0, 0], ["Fe", "2d", 0, 0.5, 0.5], ["Fe", "4i", 0.1001, 0, 0.2992], ["Fe", "4i", 0.2001, 0, 0.601], ["Fe", "4i", 0.3989, 0, 0.1984], ["O", "4i", 0.0159, 0, 0.634], ["O", "4i", 0.1733, 0, 0.9668], ["O", "4i", 0.2164, 0, 0.2321], ["O", "4i", 0.3831, 0, 0.567], ["O", "4i", 0.42, 0, 0.837], ["O", "8j", 0.0267, 0.2501, 0.7426], ["O", "8j", 0.0746, 0.2456, 0.0553], ["O", "8j", 0.1272, 0.2498, 0.5413], ["O", "8j", 0.1736, 0.2493, 0.8606], ["O", "8j", 0.2276, 0.2508, 0.3395]], "relaxed_in": "r²SCAN+U (U = 2.4 eV on Ni and 2.5 eV on Fe)", "starting_structure": "a calculated one from the Materials Project"}, "values": {"filled_shells": {"La 5d": {"electrons_per_atom": 1.1, "centre_eV": -3.14, "lower_mark_eV": -5.3, "upper_mark_eV": -1.5}, "La 4f": {"electrons_per_atom": 0.2, "centre_eV": -2.28, "lower_mark_eV": -4.5, "upper_mark_eV": -1.1}, "Ni 3d": {"electrons_per_atom": 8.1, "centre_eV": -3.07, "lower_mark_eV": -5.2, "upper_mark_eV": -1.0}, "Fe 3d": {"electrons_per_atom": 5.6, "centre_eV": -5.6, "lower_mark_eV": -7.0, "upper_mark_eV": -1.7}, "O 2p": {"electrons_per_atom": 5.0, "centre_eV": -2.7, "lower_mark_eV": -5.3, "upper_mark_eV": -1.0}}, "states_at_the_fermi_level_per_eV_per_atom": 0.032, "mean_states_per_eV_per_atom_in_ranges_from_the_fermi_level": {"−1.5 to 0 eV": 0.57, "−0.3 to 0 eV": 0.16, "0 to 0.3 eV": 0.029, "0 to 1.5 eV": 0.027}, "shares_at_the_fermi_level_percent": {"O 2p": 72, "Ni 3d": 13, "Fe 3d": 11, "La 4f": 1, "La 5d": 1, "the rest": 4}, "states_at_the_fermi_level_per_eV_per_atom_of_its_element": {"La 5d": 0.001, "La 4f": 0.001, "Ni 3d": 0.1, "Fe 3d": 0.022, "O 2p": 0.038}}, "ground_state": {"method": "r²SCAN+U", "program": "our DFT code", "energy_above_hull_meV_per_atom": 10, "magnetic_order": "ferrimagnetic", "kind_of_order_is_decided_in_this_method": false}, "notes_on_the_results": {"notes": ["Within 1.5 eV of the Fermi level the density of states, per eV and atom and averaged over about 0.1 eV, is highest (1.13) at the lower end of that range. Unaveraged, it is under 0.002, as in a gap or a very light band, from about +0.98 to +1.58 eV.", "The remaining notes are on the crystal's structure and ground state.", "The magnetic order is undecided, since the lowest states are too close to rank with confidence.", "The electrons with a U may settle in several states, and this is the lowest that a search found in this cell.", "The crystal comes out as a metal with its U, which suits insulators: a U favours moments, and an order of charges or orbitals that would open a gap can be missed."]}, "run_times": {"this_property": ["Our DFT code, r²SCAN+U single point with density of states (50 atoms, 192 k-points, 588-point k-mesh for the density of states, spin-polarised): 8.2 min on 32 vCPUs (AMD EPYC)."]}}